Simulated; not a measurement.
{"formula": "TaMo6", "space_group": "R-3", "property": "electric field gradients and quadrupole couplings", "method": {"name": "r²SCAN", "program": "dft", "known_error": "In our tests on 74 crystals, 83 quadrupole couplings of various elements lay typically 10% from the measured ones, and within 25% four times in five, though small ones can be far off."}, "notes": ["The gradients are for atoms at rest. Vzz is the tensor's principal value of largest size. A coupling is the size of eQVzz/h, for the isotope's tabulated quadrupole moment Q (Stone, IAEA, INDC(NDS)-0833, 2021).", "Spin–orbit coupling is left out, which can move the gradients at and beside Ta. In our tests it moved some heavy elements' by next to nothing, and Bi's in Bi₂Se₃ by over half."], "caution": "Some of these results are doubtful; see the notes after them.", "structure": {"cell": {"a": 11.837, "c": 2.757}, "sites": [["Ta", "3a", 0, 0, 0], ["Mo", "18f", 0.0478, 0.2396, 0.665]], "relaxed_in": "r²SCAN", "starting_structure": "a calculated one from the Alexandria database"}, "values": {"sites": {"Ta": {"Vzz_1e21_V_per_m2": 2.93, "asymmetry": 0.0, "isotope": "181Ta", "quadrupole_coupling_size_MHz": 225, "highest_NQR_line_MHz": 48.2}, "Mo": {"Vzz_1e21_V_per_m2": -1.04, "asymmetry": 0.21, "Vzz_axis": "at 54° to its shortest bond (to Mo)", "isotope": "95Mo", "quadrupole_coupling_size_MHz": 0.554, "highest_NQR_line_MHz": 0.165}}}, "ground_state": {"method": "r²SCAN", "program": "dft", "energy_above_hull_meV_per_atom": 22, "magnetic_order": "none"}, "notes_on_the_results": {"notes": ["By Löwdin's projections, Mo's d orbitals hold 5.24 electrons, and dxy + dx²−y² − (dxz + dyz)/2 − dz² is +0.01, with z along the axis of Vzz. These counts move charge from anions to cations, so they compare only between sites with like neighbours, and to about 0.03 electron. A positive imbalance makes Vzz more positive, but uneven p orbitals, which aren't counted, often outweigh it.", "At Ta, a coarser mesh of k-points may change the gradient by up to a quarter, or by 0.04 × 10²¹ V/m² where it is small.", "The remaining notes are on the crystal's structure and ground state.", "Another structure of this formula, one from Alexandria in space group I4/mmm, lies 21 meV per atom below the crystal."]}, "run_times": {"this_property": ["r²SCAN single point with electric field gradients, 2 runs (7 atoms): 9 s (3,430 k-points) and 12 s (2,048 k-points) on 16 vCPUs.", "r²SCAN single point (7 atoms, 1,000 k-points): 29 s on 4 vCPUs (Intel Xeon).", "Together these used 7.5 vCPU-minutes."]}}